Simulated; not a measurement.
{"material": "amorphous Ge₂₃Se₄₂Te₃₅", "nominal_atomic_percent": {"Ge": 23.0, "Se": 42.0, "Te": 35.0}, "how_its_cells_were_made": "A learned potential (a NEP) cooled 6 melts of about 100 atoms (starting temperature 1200 K) at 0.7 K/ps, under 0.3 GPa, and another, PET-MAD, annealed them. VASP, in r²SCAN+rVV10 without spin, then relaxed each glass's atoms and volume at 0 K. The melts were cooled under a load, which was chosen to bring six trial glasses near their measured densities. So fast a quench leaves more disorder than a real glass has, and the composition may really crystallise or unmix.", "cell": "Number 1 of 6. One cell's values scatter about the glass's.", "atoms_in_the_cell": {"Ge": 23, "Se": 42, "Te": 35}, "structure": {"method": "A learned potential's quench, last relaxed in r²SCAN+rVV10 by our DFT code.", "cubic_cell_side_angstrom": 14.89, "positions_angstrom": {"Ge": [[11.23, 11.84, 2.23], [1.93, 0.09, 9.02], [2.67, 5.85, 12.42], [12.34, 6.48, 2.63], [5.3, 4.84, 14.88], [14.09, 5.42, 11.51], [10.41, 14.62, 8.93], [7.09, 12.92, 8.07], [6.77, 8.92, 3.79], [3.17, 12.92, 11.78], [7.7, 0.76, 5.91], [10.37, 3.22, 7.47], [8.54, 3.03, 13.72], [12.07, 12.22, 13.71], [9.29, 10.08, 12.25], [14.18, 3.33, 2.06], [1.43, 6.56, 8.92], [10.45, 3.9, 1.05], [11.64, 8.83, 14.65], [6.25, 11.26, 10.4], [0.66, 2.98, 13.59], [11.57, 6.87, 8.94], [14.78, 14.51, 12.19]], "Se": [[10.46, 9.7, 1.61], [10.19, 4.73, 13.72], [12.45, 8.24, 4.23], [9.69, 12.12, 13.44], [8.81, 1.14, 12.33], [5.78, 7.58, 5.47], [12.45, 14.07, 12.3], [0.8, 4.39, 0.6], [8.98, 13.71, 6.76], [13.0, 10.09, 13.15], [6.91, 9.88, 12.19], [13.95, 5.06, 3.66], [8.76, 9.97, 4.72], [11.88, 1.49, 8.01], [11.97, 6.45, 11.23], [11.96, 12.04, 4.49], [7.06, 5.58, 1.41], [4.25, 12.62, 13.89], [3.99, 6.71, 14.2], [9.7, 8.08, 13.45], [6.42, 3.95, 12.79], [2.51, 1.5, 7.11], [10.17, 5.53, 2.76], [2.55, 3.49, 12.23], [7.29, 13.4, 10.39], [0.85, 0.68, 14.13], [0.1, 4.68, 9.48], [11.62, 5.22, 7.16], [0.86, 12.36, 12.1], [0.57, 6.89, 12.8], [10.27, 10.12, 10.1], [12.19, 2.32, 1.27], [3.88, 11.19, 10.29], [12.94, 12.82, 0.94], [5.13, 13.98, 7.2], [8.58, 2.41, 1.11], [6.77, 10.57, 8.15], [13.43, 3.44, 12.66], [8.71, 3.04, 9.15], [13.02, 6.97, 0.38], [3.54, 0.18, 10.83], [6.16, 1.16, 7.68]], "Te": [[3.71, 6.67, 10.2], [5.38, 11.11, 3.43], [4.91, 0.96, 13.74], [0.27, 8.83, 9.48], [13.54, 1.13, 5.19], [9.13, 13.38, 2.06], [1.14, 12.35, 3.85], [7.68, 6.0, 11.54], [3.06, 13.52, 2.23], [9.13, 7.94, 9.24], [2.31, 10.12, 4.85], [0.34, 1.15, 3.0], [5.01, 3.79, 5.23], [1.37, 10.1, 0.56], [10.22, 8.03, 5.47], [7.33, 14.65, 13.9], [7.08, 11.67, 1.3], [7.21, 8.1, 1.33], [1.98, 5.91, 6.46], [3.89, 0.75, 3.85], [0.87, 3.39, 6.5], [14.66, 1.04, 10.04], [7.24, 5.12, 8.95], [3.57, 4.82, 3.2], [7.27, 5.44, 5.34], [9.25, 2.71, 5.12], [1.71, 8.43, 2.64], [4.34, 2.78, 1.23], [1.66, 12.5, 8.2], [3.77, 10.11, 14.06], [13.13, 8.61, 7.72], [11.36, 14.57, 4.4], [12.08, 12.52, 8.69], [6.58, 0.09, 3.66], [14.17, 12.63, 6.9]]}}, "density": {"method": "The volume that VASP's r²SCAN+rVV10 gave after the learned potential's quench.", "known_error": "It was about 4% under the measured density in 32 chalcogenide glasses and films.", "g_per_cm3": 4.75}, "thermal_conductivity": {"method": "Calculated by the harmonic theory of Allen and Feldman, in r²SCAN+rVV10 without spin, by our plane-wave PAW DFT code. That relaxed the cell's atoms again at its volume, to 0.003 eV/Å, and found its force constants by perturbation theory, at 300 eV and Γ. They were interpolated to 4×4×4 wavevectors, with the long-ranged forces of the Born charges. A mode's diffusivity sums its couplings to the others by the heat flux, and we gave that sum's delta function a Gaussian's standard deviation of 0.33 meV, which is four spacings of the lower half of the modes. The modes have Bose–Einstein statistics, and the structure is frozen at every temperature. Anharmonicity, the long free paths of sound waves, any electrons' heat and a film's interfaces are left out.", "known_error": "It usually reads low, and it failed its check on changes. For about 35 chalcogenide glasses and films at room temperature, it gave a median of about 0.75 of the measured value, and 0.6 to 1.15 for eight in ten. Most bulk selenides read about 0.7, as did Ge₂Sb₂Te₅, the best-measured film, while one laboratory's films and two Te-rich glasses mostly read high. It followed the changes among bulk Ge–Ga–Se glasses, but among like tellurides it did worse than assuming none. Other temperatures are unchecked, and many such glasses soften or crystallise below 600 K.", "at_300_k_w_per_m_k": 0.123, "along_x_y_and_z_at_300_k_w_per_m_k": [0.125, 0.125, 0.118], "by_temperature_w_per_m_k": {"100 K": 0.113, "150 K": 0.119, "200 K": 0.121, "250 K": 0.122, "300 K": 0.123, "400 K": 0.124, "500 K": 0.124, "600 K": 0.124}}, "dielectric_response": {"method": "Perturbation theory in r²SCAN+rVV10 by our DFT code, on one shifted k-point, with the ions' part from the harmonic modes at Γ. One soft mode can dominate that part in a cell.", "known_error": "These weren't checked against measurements, and defect levels in a quenched cell's gap can inflate them. In 99 chalcogenide cells the electronic constant was a median 6% above that of a method in VASP, and the static one 9%. In this cell, the program warned that the k-points may be too few for this response.", "electronic_dielectric_constant": 9.5, "static_dielectric_constant": 14.6, "mean_born_charges_e": {"Ge": 2.42, "Se": -1.25, "Te": -0.09}}, "run_times": ["r²SCAN+rVV10 relaxation, perturbation theory with a field and Allen–Feldman sums in our DFT code (100 atoms): 2,440 s on 16 vCPUs (AMD EPYC)."]}